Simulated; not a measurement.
{"formula": "MgTa2Ir2", "space_group": "P4/mbm", "property": "electric field gradients and quadrupole couplings", "method": {"name": "r²SCAN", "program": "dft", "known_error": "These runs use's own PAW data, which differ from the ground state's."}, "notes": ["The gradients are for atoms at rest. Vzz is the tensor's principal value of largest size. A coupling is the size of eQVzz/h, for the isotope's tabulated quadrupole moment Q (Stone, IAEA, INDC(NDS)-0833, 2021).", "Spin–orbit coupling is left out, which can move the gradients at and beside Ta and Ir. In our tests it moved some heavy elements' by next to nothing, and Bi's in Bi₂Se₃ by over half."], "caution": "Some of these results are doubtful; see the notes after them.", "values": {"sites": {"Mg": {"Vzz_1e21_V_per_m2": 0.76, "asymmetry": 0.0, "isotope": "25Mg", "quadrupole_coupling_size_MHz": 3.67, "highest_NQR_line_MHz": 1.1}, "Ta": {"Vzz_1e21_V_per_m2": 28.3, "asymmetry": 0.23, "isotope": "181Ta", "quadrupole_coupling_size_MHz": 2172, "highest_NQR_line_MHz": 463}, "Ir": {"Vzz_1e21_V_per_m2": -8.76, "asymmetry": 0.65, "Vzz_axis": "at right angles to c (towards a neighbouring Ir)", "isotope": "191Ir", "quadrupole_coupling_size_MHz": 173, "highest_NQR_line_MHz": 92.2}}}, "structure": {"cell": {"a": 7.643, "c": 2.956}, "sites": [["Mg", "2a", 0, 0, 0], ["Ta", "4h", 0.1624, 0.6624, 0.5], ["Ir", "4g", 0.3679, 0.8679, 0]], "relaxed_in": "r²SCAN", "starting_structure": "a calculated one from the Alexandria database"}, "ground_state": {"method": "r²SCAN", "program": "dft", "energy_above_hull_meV_per_atom": 120, "magnetic_order": "none"}, "notes_on_the_results": {"notes": ["By Löwdin's projections in the DFT code, Ir's d orbitals hold 7.97 electrons, and dxy + dx²−y² − (dxz + dyz)/2 − dz² is +0.03, with z along the axis of Vzz. These counts move charge from anions to cations, so they compare only between sites with like neighbours, and to about 0.03 electron. A positive imbalance makes Vzz more positive, but uneven p orbitals, which aren't counted, often outweigh it.", "The gradient at Ir is less sure than the known error says.", "At Mg and Ta, a coarser mesh of k-points may change the gradient by up to a quarter, or by 0.04 × 10²¹ V/m² where it is small."]}, "run_times": {"this_property": ["r²SCAN single point with electric field gradients (10 atoms, 2,268 k-points): 3.0 min on 4 vCPUs (Intel Xeon).", "r²SCAN single point with electric field gradients on a coarser k-mesh as a check (10 atoms, 1,078 k-points): 36 s on 4 vCPUs (Intel Xeon).", "r²SCAN single point (10 atoms, 500 k-points): 16 s on 4 vCPUs (AMD EPYC).", "Together these used 15 vCPU-minutes."]}}